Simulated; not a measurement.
{"formula": "Sr2InRh3O8", "space_group": "R3m", "property": "relaxed structure and formation energy", "method": {"name": "r²SCAN", "program": "dft", "known_error": "On oxides and halides in our tests, it missed measured formation enthalpies by 0.07 eV per atom and volumes by 1% on average. Its competing phases and elements may have used any of our builds. Put on one zero, their energies agreed within 0.13 meV per atom in nine of ten, but about one magnetic run in fifty ended in another state."}, "notes": ["A learned potential took the relaxation's first steps, and DFT finished it. No distortion of lower symmetry was looked for, except any that an order of spins or orbitals brings, so the crystal may be unstable against one.", "The hull is built from a list of measured and predicted phases of these elements, in the same method. Most of those were relaxed by a learned potential and then loosely by DFT, which in a few left the potential's cell as it was.", "In our tests the cohesive energies of 22 transition metals missed by 0.4 eV per atom on average, and a compound carries its elements' errors in proportion.", "A label such as Sr1 counts that element's sites, in the structure's order.", "Our list of phases has no other structure of this formula, so none was compared.", "The gap of an oxide of Zn, Cd, In or tetravalent Sn in r²SCAN is often half the real one."], "values": {"formation_energy_eV_per_atom": -1.67, "energy_above_hull_meV_per_atom": 92, "cohesive_energy_eV_per_atom": 4.89, "band_gap_eV": 1.56, "gap_is_direct": true, "least_direct_gap_eV": 1.56, "density_g_per_cm3": 6.07, "volume_Å3_per_atom": 14.21, "magnetic_order": "none", "dimensions_of_bonding": 3, "is_polar": true, "nearest_neighbours_Å": {"Rh–O": 2.03, "In–O": 2.09, "Sr–O": 2.26}, "neighbours": {"Sr1": "6 O (3 at 2.51 and 3 at 2.52 Å)", "Sr2": "4 O (1 at 2.26 and 3 at 2.42 Å) [SrO₄, with angles of 82 and 131°]", "In": "6 O (3 at 2.09 and 3 at 2.33 Å)", "Rh": "6 O at 2.03 to 2.10 Å [RhO₆ octahedron, angles 79 to 100°]", "O1": "3 Rh at 2.05 Å and 1 Sr at 2.26 Å", "O2": "3 Rh at 2.03 Å", "O3": "2 Rh at 2.10 Å (99° apart), 1 In at 2.33 Å and 2 Sr at 2.42 and 2.52 Å", "O4": "2 Rh at 2.08 Å, 1 In at 2.09 Å and 1 Sr at 2.51 Å"}, "shortest_distances_of_other_pairs_Å": {"Sr–In": 3.03, "Rh–Rh": 3.11, "In–Rh": 3.18, "Sr–Rh": 3.32, "Sr–Sr": 3.65}, "lowest_mixture_of_other_formulas": [{"formula": "SrRh2O4", "space_group": "Pnma", "share_of_atoms": 0.75, "formation_energy_eV_per_atom": -1.602, "structure_is_by_analogy": true}, {"formula": "SrIn2O4", "space_group": "Pnma", "share_of_atoms": 0.25, "formation_energy_eV_per_atom": -2.242, "structure_is_from": "the Materials Project"}], "energy_above_that_mixture_meV_per_atom": 92}, "structure": {"cell": {"a": 6.311, "c": 17.296}, "sites": [["Sr", "3a", 0, 0, 0], ["Sr", "3a", 0, 0, 0.3423], ["In", "3a", 0, 0, 0.5177], ["Rh", "9b", 0.1642, 0.8358, 0.8264], ["O", "3a", 0, 0, 0.2114], ["O", "3a", 0, 0, 0.7716], ["O", "9b", 0.1663, 0.8337, 0.1006], ["O", "9b", 0.1799, 0.8201, 0.559]], "relaxed_in": "r²SCAN", "before_relaxation": {"source": "a calculated one from the Alexandria database", "space_group": "R3m", "cell": {"a": 6.419, "c": 17.341}, "sites": [["Sr", "3a", 0, 0, 0], ["Sr", "3a", 0, 0, 0.3432], ["In", "3a", 0, 0, 0.5195], ["Rh", "9b", 0.1642, 0.8358, 0.8261], ["O", "3a", 0, 0, 0.2111], ["O", "3a", 0, 0, 0.7715], ["O", "9b", 0.1658, 0.8342, 0.1002], ["O", "9b", 0.1805, 0.8195, 0.5588]]}}, "notes_on_the_results": {"notes": ["Through its 6 O, Sr1 shares edges with 6 Rh, and corners with 3 Sr (Sr–O–Sr 95°) and 6 In. Through its 4 O, Sr2 shares a face with 1 In, and corners with 3 Sr (Sr–O–Sr 95°) and 9 Rh. Through its 6 O, In shares a face with 1 Sr, edges with 6 Rh, and corners with 6 Sr. Through its 6 O, Rh shares edges with 2 Sr, 2 In and 4 Rh, and corners with 3 Sr.", "The formation energy is relative to fcc Sr (ferromagnetic in r²SCAN, unlike the real metal; the moments lower that metal by about 8 meV per Sr atom), tetragonal In, fcc Rh and O₂ molecules.", "No moments survive from a start with parallel spins.", "The band gap is direct, at the zone-boundary point k = (0, 0.5, 1). Here k is in the reciprocal axes of the conventional cell."]}, "run_times": {"relaxation_and_ground_state": ["The learned potential PET-MAD, first guess at the structure, which DFT may not use (14 atoms): 14 s on 4 vCPUs (AMD EPYC).", "r²SCAN single point, 2 runs (14 atoms): 21 s (6×6×6 k-mesh) and 22 s (4×4×4 k-mesh, spin-polarised) on 4 vCPUs (AMD EPYC).", "r²SCAN relaxation (14 atoms, 4×4×4 k-mesh, 5 steps): 17 s on 4 vCPUs (AMD EPYC).", "r²SCAN single point with band energies, 2 runs (14 atoms, 4×4×4 k-mesh): 9 s (bands at 5 k-points) and 25 s (bands at 50 k-points) on 4 vCPUs (AMD EPYC).", "Together these used 7.2 vCPU-minutes."]}}